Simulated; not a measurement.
{"formula": "MgGa3Al2", "space_group": "Cmmm", "property": "Bader charges", "method": {"name": "r²SCAN, with Bader's analysis of the density", "program": "our DFT code", "known_error": "In our tests on over 100 crystals, our DFT code's and VASP's mean charges of an element differed by 0.01 e in the median, and by about 0.3 e at most, in perchlorates, where our DFT code's match a calculation with all the electrons."}, "notes": ["Sites are numbered by element in the order of the structure's list, and are given only where an element's atoms differ by 0.05 e or more.", "A Bader charge is not an oxidation state: in a salt it's usually smaller, and in an alloy it also counts how the atoms share the space.", "Our own script averages the atoms' charges, and gives any maximum of the density on a bond between two like atoms of a non-metal or metalloid to those atoms.", "Electrons between the atoms, as in an electride, count as an atom's unless the density has a maximum there."], "values": {"mean_charges_e": {"Mg": 1.57, "Ga": -0.79, "Al": 0.41}, "charges_of_unlike_sites_e": {"Ga1": -0.84, "Ga2": -0.77}, "mean_basin_volumes_Å3": {"Mg": 6.1, "Ga": 21.9, "Al": 15.8}}, "structure": {"cell": {"a": 4.281, "b": 12.286, "c": 3.927}, "sites": [["Mg", "2a", 0, 0, 0], ["Ga", "2c", 0.5, 0, 0.5], ["Ga", "4j", 0, 0.1689, 0.5], ["Al", "4i", 0, 0.3295, 0]], "relaxed_in": "r²SCAN", "starting_structure": "a calculated one from the Alexandria database"}, "ground_state": {"method": "r²SCAN", "program": "our DFT code", "energy_above_hull_meV_per_atom": 104, "magnetic_order": "none"}, "run_times": {"this_property": ["Our DFT code, r²SCAN single point with Bader charges (6 atoms, 864 k-points): 17 s on 4 vCPUs (AMD EPYC)."]}}